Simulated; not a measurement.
{"formula": "Na3NiH5", "space_group": "Cmcm", "property": "lattice thermal conductivity", "of": {"temperature_K": 300}, "method": {"name": "the phonons' Boltzmann equation with three-phonon, four-phonon and isotope scattering, and wave-like tunnelling between branches, on forces from r²SCAN", "program": "The DFT code, phono3py 4.13 and FourPhonon 1.3, with our own scripts for the force constants", "known_error": "In our tests near 300 K, some in PBEsol, crystals that were too anharmonic for this method or had imaginary modes came out at 0.3 to 4 times the measured value."}, "notes": ["The crystal is taken as perfectly ordered, and any mixing of its elements on one kind of site, as in a solid solution, would usually lower the conductivity, and greatly if their masses differ widely.", "An element's sites are numbered in the order in which the structure lists them.", "Wavevectors q are in the reciprocal axes of the conventional cell."], "caution": "Some of these results are doubtful; see the notes after them.", "structure": {"cell": {"a": 7.536, "b": 6.89, "c": 7.402}, "sites": [["Na", "4c", 0, 0.1723, 0.25], ["Na", "8e", 0.2919, 0, 0], ["Ni", "4c", 0, 0.7472, 0.25], ["H", "4c", 0, 0.5069, 0.25], ["H", "8f", 0, 0.2048, 0.5494], ["H", "8g", 0.2002, 0.7722, 0.25]], "relaxed_in": "r²SCAN", "starting_structure": "a calculated one from the Open Quantum Materials Database"}, "values": {"conductivity_W_per_m_K": null}, "ground_state": {"method": "r²SCAN", "program": "dft", "energy_above_hull_meV_per_atom": 9, "magnetic_order": "none"}, "notes_on_the_results": {"notes": ["The conductivity isn't settled, since at 300 K the calculated widths of its phonons are on average 31.5% of their frequencies, counting none as over 100%, and we trust this perturbation theory only up to 8%. Without four-phonon scattering, whose calculated rates are unsure once they are so high, the mean width would be 13.8%. The fitted force constants give no imaginary phonon.", "The solution itself came to 1.20 W/(m K), as a mean over directions. That and the figures below may be far off, and count as no values. In our tests, crystals that were too anharmonic mostly came out at 0.4 to 0.9 times their measured conductivities, but CuI at 4 times. The force constants were fitted to the forces in 78 randomly displaced supercells, with Born charges found by perturbation theory with r²SCAN.", "By direction, the solution came to 1.24 W/(m K) along a, 0.91 along b and 1.46 along c.", "The heat capacity is 2.46 MJ/(m³ K). In displacements as large as classical thermal motion's, the cubic forces are 26% of the harmonic ones. The strongest bonds set that figure, which says little of a loosely held atom. Over all the modes, most of which carry little heat, the phonons' widths are on average 31.5% of their frequencies, and would be 13.8% without four-phonon scattering. Four-phonon collisions make 32% of the scattering of those that carry the heat.", "Half of the heat is carried by phonons below 61 cm⁻¹, and nine tenths below 144, in a spectrum that reaches 1905 and whose widest gap runs from 890 to 1345. Half is carried by free paths of over 3.5 nm, in modes that hold 0.81% of the heat capacity. Half is carried by phonons that are faster than 2.8 km/s, and half by those that live longer than 1.2 ps. These medians follow whichever modes still carry the heat, so more scattering can raise them.", "By frequency, 26% of the heat is carried below 40 cm⁻¹, and from there, in steps of 20 cm⁻¹, the shares are 21, 20, 10, 8, 4, 3 and 2%, with 5% above 180. By branch, counted from the lowest at each wavevector, the first 6 carry 20, 26, 29, 3, 5 and 1%, and the other 48 together 15%.", "These are the 8 modes with the largest shares of the heat on this mesh of 350 wavevectors, each with its number of equivalent wavevectors, its frequency, speed and lifetime, and their joint share: branch 3 at q = (0, 0, 1/5), ×2, 51 cm⁻¹, 5.5 km/s, 3.9 ps, 5.4%; branch 3 at q = (0, 1/7, 0), ×2, 36 cm⁻¹, 5.1 km/s, 5.8 ps, 4.7%; branch 3 at q = (0, 1/7, 1/5), ×4, 61 cm⁻¹, 5.0 km/s, 2.4 ps, 4.4%; branch 2 at q = (0, 1/7, 0), ×2, 23 cm⁻¹, 3.2 km/s, 8.5 ps, 2.8%; branch 2 at q = (0, 0, 1/5), ×2, 29 cm⁻¹, 3.1 km/s, 5.2 ps, 2.3%; branch 2 at q = (0, 1/7, 1/5), ×4, 36 cm⁻¹, 3.1 km/s, 3.1 ps, 2.2%; branch 3 at q = (1/5, 1/7, 0), ×4, 53 cm⁻¹, 4.3 km/s, 1.6 ps, 2.1%; branch 1 at q = (1/5, 1/7, 0), ×4, 32 cm⁻¹, 2.8 km/s, 3.8 ps, 2.0%. The modes nearest Γ also stand for the longer waves that the mesh misses, so their shares, and those of the lowest frequencies, depend on the mesh. The four-phonon rates are sampled at random, so the lifetime and share of a mode that is scattered mostly that way can be far off.", "It would be 26% higher without four-phonon scattering, the same with one isotope of each element, and the same by relaxation times. Tunnelling between modes gives 54% of it, or 0.65 W/(m K), which is left out of the shares of the heat above. Our own correction for the longest sound waves, which phono3py's mesh samples poorly, gives 8% of the conductivity. In grains of 100 nm, whose walls scatter every phonon, it is 1.16 W/(m K), or 97% as much. That includes 0.65 W/(m K) of tunnelling, which was calculated again with the walls' scattering added to the modes' widths. Of the heat in those grains, tunnelling aside, half is carried below 61 cm⁻¹ and nine tenths below 149, and the lowest three branches carry 73%. With tunnelling, the conductivity within such a grain is 1.22 W/(m K) along a, 0.86 along b and 1.40 along c. Tunnelling isn't calculated again for the mean values without four-phonon scattering and with one isotope of each element, but is held at 0.65 W/(m K).", "By the fitted force constants, the lowest optical mode at Γ is 103 cm⁻¹, with 84% of its kinetic energy on Na (49% on Na1 and 36% on Na2) and 14% on Ni; and the lowest mode of the waves that double the cell, at the zone-boundary point q = (1, 0, 0), is 37 cm⁻¹, with 71% of its kinetic energy on Na (40% on Na2 and 31% on Na1) and 20% on Ni. Under 40 cm⁻¹ the fit can be off by tens of cm⁻¹, and can hide a weak instability. A mode can be low because its atoms are heavy, so these shares needn't show which atom is held most loosely.", "At 300 K its phonons are strongly damped. Heat then also shifts their frequencies, which is left out, and can change the value by a third or more. The widths and the four-phonon share may be too high, and the conductivity too low, since the crystal has stiff bonds, with phonons up to 1905 cm⁻¹, and where such bonds swing, as in a molecular ion, this method can overstate four-phonon scattering. Hydrogen's zero-point motion is large, and its effect on the force constants is left out. In our test, r²SCAN gave LiH 1.5 times its measured conductivity, and NaH 3 times a pressed pellet's.", "A separate calculation of its harmonic spectrum, by frozen waves, found no imaginary mode at its own wavevectors.", "The remaining notes are on the crystal's structure and ground state.", "At its size, the gap in r²SCAN is typically 20 to 40% too narrow, by our tests, and can be under half the real one."]}, "run_times": {"this_property": ["Drawing of randomly displaced supercells: 2 s on 4 vCPUs (AMD EPYC).", "r²SCAN single point, 82 runs: from 4 s (54 atoms, 12 k-points) to 22 s (90 atoms, 18 k-points) on 16 vCPUs, summing to 15 min.", "r²SCAN DFPT permittivity and Born charges with their ground state (18 atoms, 108 k-points, further k-points of its own for the field's response): 28 s on 16 vCPUs (AMD EPYC).", "phono3py and FourPhonon, phonon Boltzmann transport with three-phonon scattering and randomly sampled four-phonon processes, after a fit of force constants to given forces (18 atoms, 350 three-phonon q-points): 2.6 min on 16 vCPUs (AMD EPYC).", "Together these used 4.9 vCPU-hours."]}}